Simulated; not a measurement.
{"formula": "HoVO4", "space_group": "I4_1/amd", "property": "the elastic constants, and the bulk, shear and Young's moduli", "method": {"name": "small strains, starting from the crystal as relaxed in revPBE", "program": "our DFT code", "run_in": "revPBE", "as_run": ["Our DFT code strained the relaxed crystal, in revPBE."], "in_general": "The cell is strained slightly along each independent direction, its atoms are relaxed, and the elastic constants are read from the stresses, in the ground state's own method and magnetic order. The moduli are Hill's means for a dense polycrystal at 0 K. They say how a perfect crystal gives at first, and nothing of when it yields or breaks. Our DFT code, VASP or ABINIT gives the forces and stresses, and our own scripts fit the constants to them. Outside our DFT code they also relax the atoms, and they correct VASP's stress for its cutoff.", "caveats": ["Our PAW files hold the 4f electrons of Ho in the core, as those of a trivalent ion, so its 4f moments and levels are left out unless a method treats that shell by name."]}, "notes": ["Our DFT code strained the relaxed crystal, in revPBE."], "values": {"bulk_modulus_in_GPa": 121, "shear_modulus_in_GPa": 49, "Young's_modulus_in_GPa": 129}, "structure": {"origin_choice": 2, "cell": {"a": 7.22, "c": 6.324}, "sites": [["Ho", "4a", 0, 0.75, 0.125], ["V", "4b", 0, 0.25, 0.375], ["O", "16h", 0, 0.0661, 0.2008]], "relaxed_in": "revPBE", "starting_structure": "a measured one from the Crystallography Open Database"}, "notes_on_the_results": {"notes": ["Elastic constants in GPa (atoms relaxed under strains of about 1%, x along a and y in the plane of a and b): C₁₁ = 213, C₁₂ = 41.3, C₁₃ = 79.5, C₃₃ = 284, C₄₄ = 43.8, C₆₆ = 20.1.", "A polycrystal, by Hill's mean: bulk modulus 121 GPa, shear modulus 48.7 GPa, Young's modulus 129 GPa, Poisson's ratio 0.32."]}, "run_times": {"this_calculation": ["Our DFT code, revPBE relaxation in a fixed cell for the elastic constants, 2 runs (12 atoms, 5×5×5 k-mesh, 6 steps): 11 to 14 s each on 16 vCPUs.", "Our DFT code, revPBE relaxation in a fixed cell for the elastic constants, 2 runs (12 atoms, 5×5×5 k-mesh, 4 steps): 21 s each on 4 vCPUs (Intel Xeon).", "Together these used 9.5 vCPU-minutes."]}}